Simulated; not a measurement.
{"material": "amorphous Al₂Si₂O₇ on monolayer MoS₂", "family": "amorphous insulators on monolayer channels", "design": {"channel": "MoS2", "host": "Al", "guest": "Si", "share": 0.5, "nitrogen": 0}, "what": "one periodic stack of amorphous Al₂Si₂O₇ and monolayer MoS₂, with two interfaces", "formula": "Al24Mo12H8O88S24Si24", "method": "A stack is periodic, with one perfect trigonal prismatic sheet of 12 formula units between the two faces of a film of the insulator. The film was melted and quenched alone by the learned potential PET-MAD, with every mass set to 25 u, and four hydrogens on each face, which extra anions balance (two H₂O in an oxide). Restraints kept it within 21 Å, the anions apart, and each hydrogen on an anion near its face. That potential, with D3's dispersion, laid the sheet on the film and set the stack's height. Then r²SCAN+rVV10 relaxed its atoms for up to about eight steps at Γ, and r²SCAN at one other k-point lined up the sheet and the film's middle by the potentials at their atoms. The insulator's edges are medians over 6 cells of the glass alone, which PET-MAD quenched and r²SCAN relaxed. They are from PBE0 with 1/ε∞ of exact exchange, in one snapshot of PET-MAD's zero-point and 300 K vibrations. The sheet is cut from the 2H crystal, as r²SCAN+rVV10 relaxes that. Its edges are the free sheet's in HSE06, each moved as spin–orbit coupling moves r²SCAN's. The code is our DFT code, but for the crystal, the spin–orbit shifts and the glass's ε∞, which are VASP's.", "check_against_measurements": {"summary": "This method failed its check, against 20 barriers for holes by photoemission on MoS₂ and WS₂ of one or more layers. A change of insulator was 1.31 eV off (root mean square), where 0.5 was allowed and predicting no change gives 1.28. The values were 1.0 eV off, and the worst, one each of TiO₂ and ZnO, 2.5 eV. Three changes of channel on silica were 0.95 eV off, against 0.57. Six conduction edges by internal photoemission were from 0.4 eV too low to 1.4 eV too high. These figures are from before hydrogen was tethered to the anions in the melt. The channel's gap, which the barrier for electrons subtracts, is unchecked, as are the density, the permittivity and the bonds.", "properties": {}}, "caveats": ["The barriers rest on the dipoles of the film's faces, which the potential and the assumed amount of hydrogen set, and the standard errors leave that out. The potential feels no long-range field, and nothing keeps a film unpolarised. So a stack's barriers are for the film's middle, between faces whose own can differ by 2 eV. An insulator that is grown on a sheet may meet it quite differently, and its screening of the sheet's gap isn't included.", "A stack has a gap if r²SCAN gives it over 0.3 eV at its one k-point. The others are averaged in, and the mean is unsound if they are the majority.", "By our own rule, a cell is partly crystallised if its cations' strongest Bragg peak is over half a perfect crystal's. Glassy ones have 0.15 to 0.4 of it, and some lie between.", "The hybrid's gaps of these glasses can miss those of real films by about 2 eV either way. Silica's is 9.9 eV against a measured 8.9 (Afanas'ev and Stesmans, 2000).", "The quick quench leaves defects in some films, such as molecules of water, or silicon with under four anions."], "against_photoemission": "This very pair wasn't compared. In the check's Al₂O₃ on monolayer MoS₂, the insulator's conduction edge over the channel's valence edge is 0.31 eV above one group's measured value, and the barrier for holes is 0.61 eV below one group's measured value. In the check's Al₂O₃ on multilayer MoS₂, the barrier for holes is within 0.1 eV of the median of 2 series of measurements (whose values span 0.0 eV). In the check's SiO₂ on monolayer MoS₂, the insulator's conduction edge over the channel's valence edge is 1.41 eV above one group's measured value. In the check's SiO₂ on multilayer MoS₂, the insulator's conduction edge over the channel's valence edge is 0.97 eV above one group's measured value. In the check's Al₀.₅₇Hf₀.₄₃O₁.₇₂ on multilayer MoS₂, the barrier for holes is 0.18 eV below one group's measured value. In the check's Al₀.₇₁Hf₀.₂₉O₁.₆₅ on multilayer MoS₂, the barrier for holes is 0.25 eV below one group's measured value. This design may miss by another amount.", "this_stack": {"electron_barrier_ev": 2.44, "hole_barrier_ev": 4.026, "r2scan_gap_at_one_k_point_ev": 2.121}, "mean_of_all_stacks": {"electron_barrier_ev": 2.692, "hole_barrier_ev": 3.774, "percent_with_a_gap": 100.0}, "partly_crystallised": false, "strongest_bragg_peak_of_the_cations": 0.273, "closest_pair_across_without_hydrogen": {"atoms": "S–O", "angstrom": 2.91}, "hydrogens_on_no_anion": 0, "oxygens_with_two_or_more_hydrogens": 0, "silicons_with_under_four_anions": 0, "quench_ps": 14.4, "structure_from_learned_potential": {"lattice_angstrom": [[11.0, 0.0, 0.0], [-5.5, 9.526, 0.0], [0.0, 0.0, 27.785]], "sites_fractional": [["Mo", 0.1602, 0.6645, 0.0589], ["S", 0.8265, 0.3306, 0.0021], ["S", 0.8265, 0.3304, 0.1135], ["Mo", 0.3269, 0.996, 0.0586], ["S", 0.9922, 0.6628, 0.0033], ["S", 0.9922, 0.6626, 0.115], ["Mo", 0.1601, 0.1635, 0.0587], ["S", 0.8265, 0.8293, 0.0027], ["S", 0.8259, 0.8304, 0.1147], ["Mo", 0.3278, 0.4967, 0.059], ["S", 0.9932, 0.1626, 0.0024], ["S", 0.9921, 0.163, 0.1141], ["Mo", 0.4935, 0.8302, 0.059], ["S", 0.1617, 0.4981, 0.0032], ["S", 0.1595, 0.4969, 0.1142], ["Mo", 0.4936, 0.3306, 0.0583], ["S", 0.1597, 0.9958, 0.003], ["S", 0.1601, 0.997, 0.1146], ["Mo", 0.6603, 0.6634, 0.0587], ["S", 0.3267, 0.3303, 0.0027], ["S", 0.3277, 0.3299, 0.1145], ["Mo", 0.8262, 0.9958, 0.0583], ["S", 0.4937, 0.6638, 0.003], ["S", 0.494, 0.6638, 0.1149], ["Mo", 0.6605, 0.1634, 0.0581], ["S", 0.3274, 0.8303, 0.003], ["S", 0.3274, 0.8307, 0.1149], ["Mo", 0.8256, 0.4963, 0.0585], ["S", 0.4929, 0.1631, 0.0025], ["S", 0.4943, 0.1643, 0.1137], ["Mo", 0.9922, 0.8291, 0.059], ["S", 0.6601, 0.4973, 0.0024], ["S", 0.6595, 0.4967, 0.1145], ["Mo", 0.9925, 0.3296, 0.0581], ["S", 0.6595, 0.9956, 0.0026], ["S", 0.6611, 0.9976, 0.1145], ["Al", 0.7539, 0.8967, 0.5668], ["Si", 0.0098, 0.2314, 0.5929], ["Al", 0.0818, 0.9925, 0.3543], ["O", 0.4895, 0.2541, 0.5057], ["Al", 0.3288, 0.4602, 0.3335], ["Si", 0.8577, 0.2534, 0.2693], ["Si", 0.6893, 0.4269, 0.6317], ["O", 0.1809, 0.1406, 0.2587], ["O", 0.01, 0.9517, 0.5022], ["O", 0.1804, 0.5838, 0.5494], ["O", 0.8598, 0.8854, 0.86], ["O", 0.4328, 0.1058, 0.2283], ["Si", 0.5708, 0.6541, 0.4893], ["Al", 0.6215, 0.8733, 0.6776], ["Si", 0.052, 0.718, 0.8583], ["O", 0.6929, 0.8765, 0.2839], ["O", 0.5854, 0.0723, 0.7972], ["O", 0.4942, 0.3531, 0.7388], ["O", 0.4034, 0.6355, 0.3238], ["Si", 0.8005, 0.8256, 0.2994], ["O", 0.4562, 0.0202, 0.5349], ["Al", 0.6177, 0.9605, 0.312], ["O", 0.7303, 0.2271, 0.7188], ["O", 0.4551, 0.0796, 0.7115], ["O", 0.1024, 0.358, 0.8188], ["O", 0.6074, 0.9995, 0.4601], ["O", 0.1221, 0.2409, 0.7385], ["O", 0.755, 0.5467, 0.7622], ["O", 0.2801, 0.8479, 0.7743], ["O", 0.836, 0.3643, 0.8138], ["O", 0.907, 0.8342, 0.2549], ["Al", 0.2763, 0.0558, 0.2673], ["Al", 0.2956, 0.5759, 0.4367], ["O", 0.2829, 0.219, 0.6703], ["O", 0.0435, 0.933, 0.4175], ["Al", 0.1192, 0.125, 0.5359], ["O", 0.6091, 0.5173, 0.6296], ["O", 0.5967, 0.7307, 0.4382], ["O", 0.4346, 0.8833, 0.3179], ["Si", 0.7666, 0.3912, 0.3932], ["Si", 0.6092, 0.0509, 0.5173], ["O", 0.0404, 0.644, 0.7332], ["O", 0.06, 0.2425, 0.6472], ["O", 0.4556, 0.4105, 0.3265], ["O", 0.1337, 0.5311, 0.4575], ["Si", 0.1271, 0.1792, 0.6864], ["Al", 0.8783, 0.6099, 0.7122], ["O", 0.5739, 0.5109, 0.488], ["O", 0.7975, 0.2643, 0.4], ["O", 0.6864, 0.7559, 0.5268], ["O", 0.9287, 0.3785, 0.3063], ["O", 0.8781, 0.0569, 0.4399], ["Al", 0.435, 0.658, 0.7379], ["Si", 0.0327, 0.8053, 0.2677], ["O", 0.9245, 0.4711, 0.5163], ["O", 0.9484, 0.0678, 0.5706], ["O", 0.6662, 0.9816, 0.5529], ["O", 0.5094, 0.8472, 0.7312], ["O", 0.4181, 0.1399, 0.3116], ["O", 0.7776, 0.9282, 0.706], ["Al", 0.0131, 0.4365, 0.8396], ["O", 0.0863, 0.8683, 0.8381], ["O", 0.8334, 0.3071, 0.217], ["O", 0.6502, 0.3865, 0.2622], ["Si", 0.3401, 0.7307, 0.3412], ["O", 0.6126, 0.0206, 0.6528], ["O", 0.2849, 0.4379, 0.3998], ["O", 0.3758, 0.7425, 0.4036], ["O", 0.5711, 0.2611, 0.6527], ["O", 0.4352, 0.3078, 0.4218], ["O", 0.9455, 0.1726, 0.2619], ["O", 0.6599, 0.9734, 0.3748], ["O", 0.4973, 0.6636, 0.6773], ["O", 0.1399, 0.1839, 0.4665], ["O", 0.1639, 0.89, 0.2271], ["O", 0.9864, 0.6475, 0.2767], ["Si", 0.0861, 0.5836, 0.5043], ["Si", 0.3682, 0.0943, 0.5165], ["O", 0.1381, 0.7383, 0.9075], ["O", 0.3905, 0.5851, 0.4937], ["O", 0.911, 0.9362, 0.3388], ["O", 0.8183, 0.4853, 0.6666], ["Al", 0.285, 0.5087, 0.5503], ["O", 0.5246, 0.5934, 0.7706], ["Si", 0.1753, 0.6824, 0.7648], ["Si", 0.1197, 0.2464, 0.2586], ["Al", 0.447, 0.9532, 0.7548], ["O", 0.0122, 0.4468, 0.9019], ["Si", 0.0448, 0.212, 0.7909], ["O", 0.877, 0.1426, 0.7858], ["O", 0.8611, 0.7431, 0.687], ["Al", 0.1132, 0.8802, 0.4708], ["O", 0.0773, 0.1031, 0.8208], ["Al", 0.6383, 0.4839, 0.3093], ["O", 0.8858, 0.6115, 0.8608], ["O", 0.1417, 0.9169, 0.3104], ["Al", 0.7661, 0.2064, 0.7775], ["O", 0.0896, 0.7287, 0.4928], ["Si", 0.5562, 0.3711, 0.465], ["O", 0.6696, 0.7977, 0.6192], ["O", 0.7047, 0.4062, 0.4447], ["Si", 0.6092, 0.1444, 0.6807], ["Si", 0.9988, 0.0267, 0.4524], ["Al", 0.0006, 0.5514, 0.3248], ["Si", 0.9872, 0.9336, 0.8214], ["Si", 0.5492, 0.6265, 0.6269], ["O", 0.179, 0.351, 0.3035], ["O", 0.1661, 0.3299, 0.2069], ["Si", 0.8969, 0.8879, 0.7116], ["O", 0.724, 0.2161, 0.5131], ["Al", 0.569, 0.2088, 0.2721], ["O", 0.7247, 0.3888, 0.5794], ["O", 0.0382, 0.0111, 0.6858], ["Al", 0.2587, 0.2743, 0.4193], ["Si", 0.8213, 0.3436, 0.5493], ["Si", 0.5783, 0.4828, 0.7743], ["O", 0.8943, 0.5345, 0.3742], ["O", 0.7227, 0.6624, 0.316], ["O", 0.594, 0.4328, 0.828], ["O", 0.6859, 0.1374, 0.2864], ["O", 0.4234, 0.5622, 0.5889], ["O", 0.6319, 0.3514, 0.3563], ["O", 0.9055, 0.2912, 0.5848], ["O", 0.2852, 0.0136, 0.4682], ["O", 0.9315, 0.877, 0.7681], ["Al", 0.4335, 0.2584, 0.3569], ["Al", 0.7704, 0.484, 0.8217], ["Al", 0.4262, 0.228, 0.6963], ["O", 0.2612, 0.6055, 0.7504], ["O", 0.1029, 0.6247, 0.8215], ["O", 0.175, 0.654, 0.341], ["Al", 0.7594, 0.1045, 0.4183], ["O", 0.229, 0.1626, 0.3696], ["O", 0.2571, 0.1019, 0.5527], ["O", 0.1534, 0.307, 0.5566], ["Al", 0.5539, 0.8518, 0.419], ["H", 0.1441, 0.9017, 0.1939], ["H", 0.8096, 0.3806, 0.2208], ["H", 0.4405, 0.109, 0.1936], ["H", 0.1209, 0.3831, 0.1995], ["H", 0.5846, 0.0271, 0.8269], ["H", 0.8059, 0.7862, 0.8661], ["H", 0.1181, 0.646, 0.9186], ["H", 0.0413, 0.3878, 0.9177]]}, "structure_after_r2scan": {"lattice_angstrom": [[11.0, 0.0, 0.0], [-5.5, 9.526, 0.0], [0.0, 0.0, 27.785]], "sites_fractional": [["Mo", 0.148, 0.6464, 0.0583], ["S", 0.8147, 0.3122, 0.0013], ["S", 0.8139, 0.3121, 0.1131], ["Mo", 0.3145, 0.9784, 0.058], ["S", 0.9804, 0.6454, 0.0023], ["S", 0.9804, 0.6449, 0.1146], ["Mo", 0.1484, 0.1464, 0.0585], ["S", 0.8148, 0.8122, 0.0019], ["S", 0.8148, 0.8128, 0.1145], ["Mo", 0.3157, 0.479, 0.0588], ["S", 0.9821, 0.1458, 0.0018], ["S", 0.9809, 0.1459, 0.1144], ["Mo", 0.4818, 0.8124, 0.0586], ["S", 0.1501, 0.4799, 0.0027], ["S", 0.1474, 0.4795, 0.1142], ["Mo", 0.4814, 0.3129, 0.0578], ["S", 0.1477, 0.9791, 0.0021], ["S", 0.148, 0.9786, 0.1144], ["Mo", 0.6484, 0.646, 0.0584], ["S", 0.3144, 0.3128, 0.002], ["S", 0.3161, 0.3123, 0.1146], ["Mo", 0.8152, 0.9792, 0.0581], ["S", 0.4815, 0.6456, 0.0024], ["S", 0.4823, 0.6461, 0.1149], ["Mo", 0.6485, 0.1453, 0.0575], ["S", 0.3158, 0.8125, 0.0023], ["S", 0.3148, 0.8126, 0.1146], ["Mo", 0.8141, 0.4787, 0.0578], ["S", 0.4809, 0.1454, 0.0017], ["S", 0.4821, 0.1459, 0.1135], ["Mo", 0.9808, 0.812, 0.0583], ["S", 0.6479, 0.4797, 0.0017], ["S", 0.648, 0.4788, 0.1143], ["Mo", 0.9811, 0.3121, 0.0579], ["S", 0.648, 0.9779, 0.0018], ["S", 0.6491, 0.98, 0.1144], ["Al", 0.7567, 0.8985, 0.5661], ["Si", 0.0108, 0.2341, 0.5932], ["Al", 0.0837, 0.9928, 0.3547], ["O", 0.4902, 0.2587, 0.5069], ["Al", 0.3312, 0.46, 0.3341], ["Si", 0.8598, 0.2532, 0.2696], ["Si", 0.6941, 0.4342, 0.6319], ["O", 0.1822, 0.1399, 0.2598], ["O", 0.0113, 0.9538, 0.5027], ["O", 0.1839, 0.5868, 0.5492], ["O", 0.8751, 0.9059, 0.8634], ["O", 0.434, 0.1047, 0.2287], ["Si", 0.5743, 0.657, 0.4891], ["Al", 0.6252, 0.8813, 0.6764], ["Si", 0.0546, 0.7278, 0.8571], ["O", 0.6946, 0.8759, 0.284], ["O", 0.5902, 0.0849, 0.7968], ["O", 0.5, 0.3615, 0.7372], ["O", 0.4061, 0.6353, 0.3241], ["Si", 0.8016, 0.8245, 0.3], ["O", 0.458, 0.0236, 0.5354], ["Al", 0.6194, 0.9607, 0.3118], ["O", 0.7334, 0.2292, 0.7182], ["O", 0.4584, 0.0858, 0.7107], ["O", 0.1094, 0.3682, 0.8198], ["O", 0.6074, 0.005, 0.4594], ["O", 0.1349, 0.2613, 0.7379], ["O", 0.7589, 0.5541, 0.7614], ["O", 0.2868, 0.8573, 0.7747], ["O", 0.8416, 0.3733, 0.8129], ["O", 0.908, 0.8336, 0.2555], ["Al", 0.2778, 0.0548, 0.2674], ["Al", 0.2986, 0.5766, 0.4369], ["O", 0.2881, 0.2279, 0.6691], ["O", 0.0455, 0.9345, 0.4181], ["Al", 0.1201, 0.1269, 0.5366], ["O", 0.613, 0.5237, 0.63], ["O", 0.5998, 0.7379, 0.439], ["O", 0.436, 0.8826, 0.3176], ["Si", 0.7691, 0.3915, 0.3931], ["Si", 0.6103, 0.0538, 0.5172], ["O", 0.0463, 0.6552, 0.7332], ["O", 0.0598, 0.2425, 0.6475], ["O", 0.4576, 0.4098, 0.3271], ["O", 0.1368, 0.5317, 0.4574], ["Si", 0.134, 0.1887, 0.6874], ["Al", 0.8836, 0.6192, 0.7121], ["O", 0.5781, 0.5146, 0.4853], ["O", 0.8032, 0.2667, 0.3996], ["O", 0.6903, 0.7548, 0.5273], ["O", 0.9292, 0.3777, 0.3069], ["O", 0.8784, 0.0569, 0.4405], ["Al", 0.4411, 0.6682, 0.7381], ["Si", 0.0342, 0.8053, 0.268], ["O", 0.9278, 0.4727, 0.5159], ["O", 0.9491, 0.0706, 0.5706], ["O", 0.6669, 0.9796, 0.5506], ["O", 0.517, 0.8577, 0.7309], ["O", 0.4192, 0.1386, 0.312], ["O", 0.7852, 0.9408, 0.7024], ["Al", 0.0179, 0.4456, 0.8395], ["O", 0.0901, 0.8767, 0.8351], ["O", 0.8397, 0.3083, 0.2172], ["O", 0.651, 0.3852, 0.2626], ["Si", 0.3418, 0.7299, 0.3412], ["O", 0.6141, 0.0267, 0.6509], ["O", 0.2894, 0.4391, 0.4004], ["O", 0.3767, 0.7429, 0.4036], ["O", 0.5765, 0.2684, 0.6524], ["O", 0.4368, 0.3055, 0.4219], ["O", 0.9472, 0.1718, 0.263], ["O", 0.6613, 0.9754, 0.3747], ["O", 0.5014, 0.6716, 0.6775], ["O", 0.1408, 0.186, 0.4668], ["O", 0.1639, 0.8903, 0.2272], ["O", 0.9884, 0.6473, 0.2768], ["Si", 0.0893, 0.5854, 0.5041], ["Si", 0.3698, 0.0979, 0.5175], ["O", 0.1396, 0.7525, 0.9068], ["O", 0.3935, 0.5862, 0.4939], ["O", 0.9121, 0.9345, 0.3396], ["O", 0.8232, 0.4937, 0.6667], ["Al", 0.2874, 0.5111, 0.5506], ["O", 0.5292, 0.601, 0.7703], ["Si", 0.1808, 0.6923, 0.765], ["Si", 0.1214, 0.2462, 0.2596], ["Al", 0.4533, 0.9623, 0.7551], ["O", 0.0113, 0.458, 0.9013], ["Si", 0.0544, 0.2254, 0.79], ["O", 0.8866, 0.1548, 0.7841], ["O", 0.8685, 0.7541, 0.6872], ["Al", 0.1152, 0.8826, 0.4716], ["O", 0.0866, 0.113, 0.8175], ["Al", 0.6398, 0.4828, 0.3096], ["O", 0.8886, 0.6213, 0.8594], ["O", 0.143, 0.916, 0.3109], ["Al", 0.7719, 0.2144, 0.7772], ["O", 0.0936, 0.7309, 0.4925], ["Si", 0.5584, 0.3717, 0.4649], ["O", 0.6715, 0.8023, 0.6186], ["O", 0.706, 0.4026, 0.4449], ["Si", 0.6122, 0.1497, 0.68], ["Si", 0.0002, 0.0283, 0.4527], ["Al", 0.0017, 0.5509, 0.3249], ["Si", 0.9911, 0.9442, 0.8211], ["Si", 0.5519, 0.6321, 0.6273], ["O", 0.1803, 0.3499, 0.3049], ["O", 0.1695, 0.33, 0.2083], ["Si", 0.9002, 0.8968, 0.7127], ["O", 0.7246, 0.219, 0.5143], ["Al", 0.5698, 0.2079, 0.2722], ["O", 0.7306, 0.3974, 0.5795], ["O", 0.0491, 0.021, 0.6916], ["Al", 0.2611, 0.2744, 0.4197], ["Si", 0.8239, 0.3478, 0.5496], ["Si", 0.5824, 0.4896, 0.7735], ["O", 0.8958, 0.5361, 0.3743], ["O", 0.7239, 0.6613, 0.3167], ["O", 0.5972, 0.4376, 0.8269], ["O", 0.6875, 0.1373, 0.2861], ["O", 0.4246, 0.5651, 0.5897], ["O", 0.634, 0.3507, 0.3565], ["O", 0.9071, 0.2948, 0.5854], ["O", 0.2868, 0.0174, 0.4691], ["O", 0.9177, 0.879, 0.7702], ["Al", 0.435, 0.2571, 0.3572], ["Al", 0.7743, 0.4917, 0.8209], ["Al", 0.4301, 0.2343, 0.6956], ["O", 0.2672, 0.6157, 0.7506], ["O", 0.1074, 0.6339, 0.8213], ["O", 0.1766, 0.6512, 0.3409], ["Al", 0.7617, 0.1061, 0.4181], ["O", 0.23, 0.1623, 0.37], ["O", 0.2579, 0.1039, 0.5536], ["O", 0.1547, 0.3095, 0.5569], ["Al", 0.554, 0.856, 0.4191], ["H", 0.1437, 0.902, 0.194], ["H", 0.8155, 0.3816, 0.2203], ["H", 0.4418, 0.1078, 0.1939], ["H", 0.1236, 0.3813, 0.199], ["H", 0.5731, 0.0649, 0.8307], ["H", 0.816, 0.8074, 0.87], ["H", 0.1196, 0.661, 0.9188], ["H", 0.0455, 0.4069, 0.9194]]}, "definitions": "The barrier for holes is the channel's valence edge less the insulator's, and that for electrons is the insulator's conduction edge less the channel's. By our own rule, the glass's valence edge passes over one filled level for every 20 anions, which in oxides usually puts it 0.2 to 0.7 eV under the highest, and with nitrogen can put it further. Its conduction edge passes over up to as many empty levels that are spread over fewer than ten atoms.", "run_times": ["r²SCAN and HSE06 on the channel in our DFT code, 2 runs (3 to 12 atoms): 8 to 30 s each on 16 vCPUs (AMD EPYC, Intel Xeon).", "melt, quench and vibrations of the glass with PET-MAD, 6 runs (121 atoms): 1,973 to 2,787 s each on 4 vCPUs (AMD EPYC).", "r²SCAN relaxation of the glass in our DFT code, 6 runs (121 atoms): 88 to 274 s each on 16 vCPUs (AMD EPYC).", "levels of the glass in our DFT code, once with HSE06 and twice with dielectric-dependent PBE0, 6 runs (121 atoms): 221 to 248 s each on 16 vCPUs (AMD EPYC).", "melt and quench of the film with PET-MAD, 16 runs (144 atoms): 880 to 1,830 s each on 4 vCPUs (AMD EPYC, Intel Xeon).", "relaxation of the sheet on the film with PET-MAD and D3, 16 runs (180 atoms): 346 to 1,349 s each on 4 vCPUs (AMD EPYC, Intel Xeon).", "r²SCAN+rVV10 relaxation of the stack in our DFT code, 16 runs (180 atoms): 44 to 125 s each on 16 vCPUs (AMD EPYC, Intel Xeon)."]}